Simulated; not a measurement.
{"material": "amorphous SiO₂/largely crystalline HfO₂ with an oxide layer of 75% Dy and 25% Ge", "family": "dipole layers between amorphous silica and largely crystalline hafnia", "design": {"dopant": "Ge", "codopant": "Dy", "share": 75}, "added_cations_1e14_per_cm2": {"Dy": 5.44, "Ge": 1.81}, "method": "Learned potentials made this structure. NEP89 quenched the two films, and PET-MAD relaxed them, and then, with every mass set to 25 u, melted the middle of the stack at 5000 K, held it at 3200 K for 4.5 ps, cooled it to 1400 K in 9 ps and then to 100 K, and relaxed it. r²SCAN in our DFT code at 500 eV (PAW, Γ point, dipole correction) then relaxed it for up to 12 steps, towards 0.12 eV/Å. Atoms tagged 0 stayed where the potentials put them, and those tagged 2 moved as one body. The undoped stacks' and crystalline oxides' values were calculated beforehand in our DFT code, with the same PAW files. A threshold shift is the vacuum step of a blank, which is the same stack with a layer of HfO₂, less this stack's. The learned potential is poor for open 4f shells, so it melted Y in place of Dy, and only the DFT relaxation tells the two apart. There Dy is trivalent, with its 4f electrons held in the core, so their levels are left out of the gap.", "check_against_measurements": "This method missed its check: for six elements, differences between mean shifts were 0.32 V off, where 0.25 was allowed and predicting no change gives 0.44. That supports a large change's direction, and not its size. The other quantities are unchecked. Measured with Dy alone, in other stacks: about −0.25 V from a 1 nm cap, of which an unknown share reached the interface (Van Elshocht et al., Journal of Vacuum Science and Technology B 27, 209, 2009). No measured shift was compared for Ge.", "limits": "There is no silicon channel, gate metal or fixed charge, and the layer was put at the interface by hand. The potentials have no explicit long-range electrostatics. PET-MAD's energies favour large dipoles more than r²SCAN's do, so it probably exaggerates differences between layers. The slab's free faces can set its gap. The melt's height is fixed by an assumed volume for each oxide, which the added thickness mostly repeats.", "note": "This is one small glass. Its step scatters from glass to glass by 0.6 to 1.2 V, depending on the layer, so only the mean of many is a prediction. A state's shares are as our DFT code divides it among the atoms, and another division would give other shares.", "caution": "Some of these results are doubtful; see the notes after them.", "zero_of_the_shifts": "The blank only adds HfO₂ to HfO₂, which should shift nothing, yet its vacuum step lies 0.26 ± 0.05 V from that of the stack with no layer, for an unknown cause. So the zero of these shifts is unsure by about that much, and those from the blank were mostly more negative than the measured ones.", "threshold_shift_of_all_cells_V": {"mean": -0.312, "standard_error": 0.073, "cells": 125, "mean_from_the_stack_with_no_layer": -0.043}, "r2SCAN": {"vacuum_step_hafnia_less_silica_eV": -1.672, "slab_gap_eV": 4.278, "highest_filled_state_shares": {"Si": 0.0, "O": 0.95, "Hf": 0.05, "Dy": 0.0, "Ge": 0.0}, "lowest_empty_state_shares": {"Si": 0.04, "O": 0.55, "Hf": 0.3, "Dy": 0.08, "Ge": 0.04}, "threshold_shift_V": -0.73, "largest_force_left_eV_per_angstrom": 0.038, "dopants": {"Dy": {"effective_coordination_number": 5.32, "oxygen_bond_angstrom": 2.28, "share_of_its_oxygens_on_Si": 0.64, "share_of_its_oxygens_on_Hf": 0.5}, "Ge": {"effective_coordination_number": 4.61, "oxygen_bond_angstrom": 1.817, "share_of_its_oxygens_on_Si": 0.4, "share_of_its_oxygens_on_Hf": 0.7}}, "Si_O_Si_bridges": 38, "oxygens_on_one_Si": 20, "O_O_bonds": 0}, "structure_from_the_learned_potentials": {"cell_angstrom": [10.5, 10.5, 29.0], "elements": "Si O O O O O Si Si Si O O Si O O O O Si O Si O O Si Si O O O Si O O Si O O Si Si O Si O Si O O Si Si Si O O O O O Si O O O O O O O O O Si O O O Si O Si O Si O O O Si O Hf Hf Hf O O O O O O O O O O O O Hf Hf Hf O O Hf Hf Hf O Hf Hf O Hf Hf O O O O O Hf O O O Hf Hf O Hf O O O Hf O Hf O O O O O O O O Hf O O O O O O Hf Hf Hf O Hf O O O O O O Dy O Ge O Dy O Dy O O O O Dy Dy Ge O O O O Dy", "tags": "111000101110100101011000000101000111100011001001010100101011011010010101222211222112211111121122212121211122111121112212211112222212212122211122111111111111111111111", "positions_angstrom": [[10.14, 8.147, 12.688], [9.028, 5.139, 9.798], [5.381, 9.542, 10.266], [1.648, 9.165, 5.568], [3.771, 7.743, 5.19], [7.476, 1.032, 5.831], [6.211, 0.881, 15.371], [8.667, 5.42, 8.244], [7.694, 6.917, 16.143], [3.88, 8.271, 12.253], [5.803, 4.047, 11.038], [5.131, 8.196, 5.977], [9.58, 6.64, 12.647], [7.151, 5.95, 8.124], [3.136, 3.356, 7.133], [7.398, 7.74, 14.735], [9.757, 3.975, 6.222], [6.132, 6.284, 12.703], [4.71, 3.02, 7.105], [3.214, 5.139, 11.401], [1.848, 4.285, 9.338], [0.182, 9.459, 6.184], [2.316, 7.725, 5.886], [6.136, 0.165, 7.853], [9.752, 8.157, 5.847], [8.655, 4.036, 7.41], [6.038, 0.501, 6.294], [6.235, 8.967, 12.722], [9.465, 2.635, 5.416], [2.383, 3.882, 10.811], [4.958, 1.707, 6.167], [1.26, 6.576, 5.467], [10.224, 6.617, 6.032], [4.95, 9.45, 11.822], [3.525, 2.704, 10.76], [5.102, 2.794, 10.26], [3.888, 7.59, 18.028], [5.891, 5.716, 7.135], [1.317, 1.88, 8.435], [0.708, 3.971, 6.939], [6.348, 0.151, 9.508], [6.216, 7.613, 13.635], [0.189, 0.71, 8.594], [9.818, 6.382, 7.603], [9.913, 2.885, 14.929], [0.458, 9.828, 7.76], [9.933, 0.17, 5.468], [5.973, 1.451, 10.445], [9.016, 1.282, 6.184], [10.397, 8.84, 14.179], [6.062, 6.858, 5.961], [10.444, 0.326, 10.118], [9.345, 1.273, 7.805], [4.539, 5.926, 8.027], [3.444, 7.604, 9.8], [2.402, 7.455, 7.496], [0.963, 8.12, 11.727], [9.585, 5.311, 5.294], [6.148, 4.627, 12.544], [4.19, 0.284, 12.378], [4.741, 8.423, 7.548], [7.662, 4.15, 12.917], [3.454, 0.503, 13.829], [5.104, 2.772, 8.65], [9.094, 0.184, 11.026], [5.697, 9.625, 5.471], [1.774, 3.389, 8.004], [9.199, 9.392, 12.065], [5.662, 4.224, 6.536], [2.504, 6.426, 13.444], [3.788, 7.325, 8.303], [7.889, 10.383, 9.954], [4.432, 4.472, 23.37], [7.932, 9.724, 23.388], [6.182, 1.807, 22.273], [7.932, 0.692, 21.996], [2.705, 7.252, 20.229], [0.144, 4.482, 17.512], [6.184, 8.43, 23.757], [4.433, 3.219, 21.785], [7.936, 8.474, 21.803], [6.05, 4.623, 19.921], [4.661, 5.154, 17.999], [6.18, 5.619, 23.803], [6.179, 0.373, 23.809], [6.408, 7.215, 17.165], [9.933, 0.389, 16.265], [2.779, 5.96, 17.473], [0.827, 3.174, 16.277], [6.35, 1.164, 18.203], [7.796, 5.436, 18.521], [4.432, 0.691, 21.988], [2.562, 7.055, 11.415], [0.86, 3.332, 19.654], [4.432, 9.726, 23.385], [0.932, 0.693, 21.989], [0.932, 4.473, 23.376], [7.869, 3.637, 19.722], [4.434, 8.471, 21.802], [4.273, 8.535, 19.763], [7.93, 4.471, 23.374], [4.327, 2.17, 18.2], [2.682, 0.376, 23.806], [2.608, 10.149, 16.917], [4.825, 10.153, 18.606], [6.244, 2.11, 20.046], [2.684, 7.062, 22.282], [9.678, 3.18, 23.749], [9.833, 1.914, 20.036], [0.266, 9.725, 18.517], [4.296, 3.592, 19.588], [1.052, 8.374, 19.752], [9.685, 8.432, 23.759], [9.716, 6.11, 18.436], [9.746, 4.553, 19.899], [2.598, 9.819, 19.889], [7.933, 5.947, 21.99], [9.681, 1.81, 22.277], [9.114, 7.362, 16.851], [9.684, 7.063, 22.284], [2.684, 5.62, 23.803], [5.908, 7.278, 19.945], [9.862, 7.272, 20.063], [1.093, 7.084, 18.046], [2.625, 2.186, 20.163], [2.683, 3.18, 23.741], [0.927, 3.22, 21.791], [9.683, 0.375, 23.81], [2.682, 1.809, 22.272], [7.932, 3.22, 21.788], [2.536, 7.505, 15.868], [9.682, 5.62, 23.803], [0.934, 5.944, 21.989], [4.863, 7.734, 14.626], [0.932, 8.47, 21.802], [9.487, 0.77, 18.268], [0.932, 9.727, 23.384], [6.183, 7.062, 22.282], [6.181, 3.178, 23.742], [2.87, 0.755, 18.517], [6.189, 2.233, 16.269], [8.091, 2.489, 18.06], [4.433, 5.945, 21.985], [2.682, 8.432, 23.756], [2.623, 1.859, 14.032], [2.456, 4.561, 19.056], [2.982, 4.108, 13.675], [4.728, 0.416, 14.868], [6.107, 6.075, 18.637], [2.345, 4.446, 15.855], [4.595, 9.018, 16.567], [7.378, 1.126, 14.307], [0.691, 8.96, 16.352], [7.831, 10.463, 18.747], [1.144, 2.022, 17.953], [6.455, 10.246, 16.494], [7.741, 5.367, 15.767], [7.722, 3.436, 15.068], [9.504, 4.67, 11.767], [3.106, 7.852, 14.217], [2.631, 9.596, 14.208], [5.117, 4.026, 13.638], [1.194, 3.758, 11.907], [9.096, 1.429, 12.036], [9.432, 0.509, 14.036]]}, "structure_after_r2SCAN": {"cell_angstrom": [10.5, 10.5, 29.0], "elements": "Si O O O O O Si Si Si O O Si O O O O Si O Si O O Si Si O O O Si O O Si O O Si Si O Si O Si O O Si Si Si O O O O O Si O O O O O O O O O Si O O O Si O Si O Si O O O Si O Hf Hf Hf O O O O O O O O O O O O Hf Hf Hf O O Hf Hf Hf O Hf Hf O Hf Hf O O O O O Hf O O O Hf Hf O Hf O O O Hf O Hf O O O O O O O O Hf O O O O O O Hf Hf Hf O Hf O O O O O O Dy O Ge O Dy O Dy O O O O Dy Dy Ge O O O O Dy", "tags": "111000101110100101011000000101000111100011001001010100101011011010010101222211222112211111121122212121211122111121112212211112222212212122211122111111111111111111111", "positions_angstrom": [[10.115, 8.084, 12.652], [9.046, 5.128, 9.792], [5.358, 9.501, 10.248], [1.648, 9.165, 5.568], [3.771, 7.743, 5.19], [7.476, 1.032, 5.831], [6.202, 0.752, 15.299], [8.667, 5.42, 8.244], [7.674, 6.812, 16.08], [3.836, 8.191, 12.233], [5.811, 4.004, 11.01], [5.131, 8.196, 5.977], [9.55, 6.579, 12.619], [7.151, 5.95, 8.124], [3.136, 3.356, 7.133], [7.384, 7.652, 14.685], [9.757, 3.975, 6.222], [6.134, 6.225, 12.641], [4.71, 3.02, 7.105], [3.252, 5.092, 11.371], [1.848, 4.279, 9.34], [0.182, 9.459, 6.184], [2.316, 7.725, 5.886], [6.136, 0.165, 7.853], [9.752, 8.157, 5.847], [8.655, 4.036, 7.41], [6.038, 0.501, 6.294], [6.192, 8.904, 12.694], [9.465, 2.635, 5.416], [2.401, 3.847, 10.799], [4.958, 1.707, 6.167], [1.26, 6.576, 5.467], [10.224, 6.617, 6.032], [4.904, 9.382, 11.797], [3.524, 2.655, 10.753], [5.102, 2.752, 10.251], [3.874, 7.469, 17.958], [5.891, 5.716, 7.135], [1.317, 1.88, 8.435], [0.708, 3.971, 6.939], [6.333, 0.111, 9.503], [6.2, 7.539, 13.589], [0.189, 0.71, 8.594], [9.818, 6.382, 7.603], [9.895, 2.776, 14.866], [0.458, 9.828, 7.76], [9.933, 0.17, 5.468], [5.961, 1.408, 10.44], [9.016, 1.282, 6.184], [10.373, 8.759, 14.141], [6.062, 6.858, 5.961], [10.435, 0.309, 10.11], [9.345, 1.273, 7.805], [4.539, 5.926, 8.027], [3.442, 7.592, 9.801], [2.402, 7.455, 7.496], [0.936, 8.06, 11.694], [9.585, 5.311, 5.294], [6.147, 4.574, 12.515], [4.132, 0.212, 12.345], [4.741, 8.423, 7.548], [7.658, 4.087, 12.888], [3.412, 0.418, 13.807], [5.104, 2.772, 8.65], [9.077, 0.14, 11.001], [5.697, 9.625, 5.471], [1.774, 3.389, 8.004], [9.191, 9.339, 12.028], [5.662, 4.224, 6.536], [2.456, 6.344, 13.386], [3.788, 7.325, 8.303], [7.873, 10.333, 9.938], [4.427, 4.335, 23.288], [7.927, 9.587, 23.306], [6.177, 1.67, 22.191], [7.927, 0.555, 21.914], [2.697, 7.115, 20.148], [0.126, 4.337, 17.422], [6.179, 8.293, 23.676], [4.428, 3.082, 21.703], [7.931, 8.337, 21.721], [6.039, 4.476, 19.834], [4.65, 5.037, 17.916], [6.175, 5.482, 23.721], [6.174, 0.236, 23.727], [6.39, 7.102, 17.103], [9.966, 0.307, 16.203], [2.769, 5.838, 17.4], [0.828, 3.035, 16.194], [6.356, 1.025, 18.125], [7.792, 5.315, 18.466], [4.427, 0.554, 21.906], [2.52, 6.983, 11.368], [0.85, 3.198, 19.578], [4.426, 9.589, 23.303], [0.927, 0.556, 21.907], [0.927, 4.336, 23.294], [7.863, 3.506, 19.648], [4.429, 8.334, 21.72], [4.266, 8.401, 19.683], [7.926, 4.335, 23.292], [4.326, 2.051, 18.121], [2.677, 0.239, 23.724], [2.593, 10.016, 16.87], [4.818, 10.03, 18.54], [6.248, 1.962, 19.971], [2.679, 6.925, 22.2], [9.674, 3.043, 23.667], [9.835, 1.779, 19.961], [0.244, 9.589, 18.45], [4.284, 3.465, 19.503], [1.044, 8.234, 19.673], [9.68, 8.295, 23.677], [9.71, 5.977, 18.347], [9.743, 4.417, 19.81], [2.59, 9.683, 19.819], [7.928, 5.81, 21.908], [9.676, 1.673, 22.195], [9.098, 7.243, 16.784], [9.678, 6.926, 22.202], [2.679, 5.484, 23.721], [5.894, 7.139, 19.873], [9.868, 7.121, 19.988], [1.082, 6.962, 17.96], [2.624, 2.057, 20.086], [2.678, 3.043, 23.659], [0.922, 3.083, 21.71], [9.678, 0.238, 23.728], [2.677, 1.672, 22.19], [7.926, 3.083, 21.706], [2.534, 7.399, 15.804], [9.677, 5.483, 23.722], [0.929, 5.808, 21.907], [4.846, 7.614, 14.572], [0.927, 8.334, 21.72], [9.494, 0.648, 18.191], [0.927, 9.59, 23.302], [6.178, 6.926, 22.2], [6.176, 3.041, 23.66], [2.876, 0.625, 18.458], [6.196, 2.106, 16.195], [8.091, 2.367, 17.982], [4.428, 5.808, 21.903], [2.677, 8.296, 23.674], [2.578, 1.775, 14.031], [2.442, 4.433, 18.976], [2.979, 4.031, 13.651], [4.701, 0.332, 14.82], [6.102, 5.951, 18.555], [2.335, 4.337, 15.799], [4.561, 8.9, 16.492], [7.378, 0.988, 14.245], [0.689, 8.835, 16.29], [7.838, 10.328, 18.652], [1.148, 1.895, 17.881], [6.427, 10.112, 16.416], [7.716, 5.26, 15.709], [7.712, 3.322, 15.009], [9.504, 4.611, 11.754], [3.094, 7.762, 14.151], [2.615, 9.506, 14.193], [5.112, 3.973, 13.602], [1.216, 3.73, 11.901], [9.076, 1.382, 12.012], [9.444, 0.435, 13.984]]}, "notes_on_the_results": {"known_limit": "Where our DFT code holds a lanthanide's 4f shell in the core, it uses pslibrary's PAW files with an added f projector. That projector was set by agreement with VASP, so a repeat in VASP isn't wholly independent. "}, "run_times": ["melt and quench of 2 cells with the learned potential PET-MAD, 64 runs (165 atoms): 2,456 to 5,057 s each on 4 vCPUs (AMD EPYC, Intel Xeon).", "r²SCAN relaxation in our DFT code, 128 runs (165 atoms): 150 to 1,393 s each on 16 vCPUs (AMD EPYC, Intel Xeon).", "HSE06 single point in our DFT code, 3 runs (165 atoms): 461 to 1,679 s each on 16 vCPUs (AMD EPYC, Intel Xeon)."]}